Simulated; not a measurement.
{"formula": "VMnRu", "space_group": "I4mm", "property": "plasma frequency and Fermi velocity", "method": {"name": "r²SCAN", "program": "The DFT code and BoltzTraP2 26.3.1", "known_error": "In our tests on 28 metals, its plasma frequencies missed the measured ones by 13% in the median and were mostly too high, most of all in the magnets Fe and FeSn, at 1.7 and 2.6 times the measured."}, "notes": ["BoltzTraP2 interpolated the bands from 234 irreducible k-points. The sums over the Fermi surface are at 300 K, without spin–orbit coupling. The plasma frequency is Drude's, unscreened. All electrons are taken to have one mean free path λ, which isn't calculated. Correlations that make electrons heavier are left out.", "These are the figures of the magnetic order that is given, and can change much with that order.", "The remaining notes are on the crystal's structure and ground state.", "r²SCAN can give a metal moments that are too large, or that the real one lacks, and can choose the wrong order.", "r²SCAN's large moments on Mn made several metals' volumes over 5% too large in our tests."], "values": {"plasma_frequency_eV": 3.17, "rms_fermi_velocity_1e5_m_per_s": 2.24, "resistivity_times_mean_free_path_1e-16_ohm_m2": 13.1, "lowest_plasma_frequency_eV": 2.3, "highest_plasma_frequency_eV": 3.52, "resistivity_times_mean_free_path_along_best_axis_1e-16_ohm_m2": 10.4, "resistivity_times_mean_free_path_along_worst_axis_1e-16_ohm_m2": 26.2}, "structure": {"cell": {"a": 3.018, "c": 9.012}, "sites": [["V", "2a", 0, 0, 0], ["Mn", "2a", 0, 0, 0.3299], ["Ru", "2a", 0, 0, 0.6488]], "relaxed_in": "r²SCAN", "starting_structure": "a calculated one from the Alexandria database"}, "ground_state": {"method": "r²SCAN", "program": "dft", "energy_above_hull_meV_per_atom": 23, "magnetic_order": "antiferromagnetic"}, "notes_on_the_results": {"notes": ["The plasma frequency is 3.52 eV in the ab plane and 2.30 along c, with a root mean square of 3.17. On their own k-mesh, these sums have 1.05 states per eV and atom at the Fermi level.", "The resistivity times λ is 10.4 × 10⁻¹⁶ Ω m² in the ab plane and 26.2 along c, with a harmonic mean of 13.1."]}, "run_times": {"this_property": ["r²SCAN single point with band energies (6 atoms, 1,024 k-points, bands at 98 k-points, spin-polarised): 41 s on 4 vCPUs (Intel Xeon).", "r²SCAN single point with band energies, 2 runs (6 atoms, 1,024 k-points, spin-polarised): 12 s (bands at 234 k-points) and 30 s (bands at 320 k-points) on 16 vCPUs.", "BoltzTraP2, band interpolation and Boltzmann transport, 2 runs (6 atoms, 12 bands): 4 s (234 irreducible k-points) and 5 s (98 irreducible k-points) on 4 vCPUs (AMD EPYC).", "Together these used 15 vCPU-minutes."]}}